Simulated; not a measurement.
{"formula": "La2Sc2Sn2O", "space_group": "I4/mmm", "property": "Bader charges", "method": {"name": "r²SCAN, with Bader's analysis of the density", "program": "our DFT code", "known_error": "In our tests on over 100 crystals, our DFT code's and VASP's mean charges of an element differed by 0.01 e in the median, and by about 0.3 e at most, in perchlorates, where our DFT code's match a calculation with all the electrons."}, "notes": ["A Bader charge is not an oxidation state: in a salt it's usually smaller, and in an alloy it also counts how the atoms share the space.", "Our own script averages the atoms' charges, and gives any maximum of the density on a bond between two like atoms of a non-metal or metalloid to those atoms.", "Electrons between the atoms, as in an electride, count as an atom's unless the density has a maximum there.", "The values leave out spin–orbit coupling.", "The remaining notes are on the crystal's structure and ground state.", "r²SCAN can give a metal moments that are too large, or that the real one lacks, and can choose the wrong order."], "structure": {"cell": {"a": 4.473, "c": 17.102}, "sites": [["La", "4e", 0, 0, 0.1729], ["Sc", "4c", 0, 0.5, 0], ["Sn", "4e", 0, 0, 0.3767], ["O", "2a", 0, 0, 0]], "relaxed_in": "r²SCAN", "starting_structure": "a calculated one from the Alexandria database"}, "values": {"mean_charges_e": {"La": 1.3, "Sc": 1.53, "Sn": -2.08, "O": -1.5}, "mean_basin_volumes_Å3": {"La": 26.4, "Sc": 12.0, "Sn": 40.2, "O": 13.9}}, "ground_state": {"method": "r²SCAN", "program": "our DFT code", "energy_above_hull_meV_per_atom": 0, "magnetic_order": "ferromagnetic"}, "run_times": {"this_property": ["Our DFT code, r²SCAN single point with Bader charges (7 atoms, 512 k-points, spin-polarised): 84 s on 4 vCPUs (AMD EPYC)."]}}